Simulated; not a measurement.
{"formula": "Ti5Nb2Co2Pd", "space_group": "P4/mbm", "property": "magnetic ground state among collinear orders", "method": {"name": "r²SCAN", "program": "dft", "known_error": "On metals of V to Ni other than oxides and halides in our tests, it told rightly whether a magnet has a net moment or is an antiferromagnet in 82 of 96, made strong magnets' net moments 14% too large on average, and gave moments to 13 of 22 that have no magnetic order. Its competing phases and elements may have used any of our builds. Put on one zero, their energies agreed within 0.13 meV per atom in nine of ten, but about one magnetic run in fifty ended in another state."}, "notes": ["r²SCAN puts the magnetic metals Cr, Fe and Co too low in energy beside many of their compounds, so one that has been made can seem unstable, most of all where that element is among its competing phases."], "values": {"magnetic_order": "none", "kind_of_order_is_decided_in_this_method": true, "net_moment_μB_per_formula_unit": 0.0}, "structure": {"cell": {"a": 10.236, "c": 3.013}, "sites": [["Ti", "2c", 0, 0.5, 0.5], ["Ti", "8j", 0.0612, 0.2081, 0.5], ["Nb", "4g", 0.1739, 0.6739, 0], ["Co", "4g", 0.371, 0.871, 0], ["Pd", "2a", 0, 0, 0]], "relaxed_in": "r²SCAN", "starting_structure": "a calculated one from the Alexandria database"}, "ground_state": {"method": "r²SCAN", "program": "dft", "energy_above_hull_meV_per_atom": 119}, "notes_on_the_results": {"notes": ["No lower state came from starting with parallel or opposed spins."]}}